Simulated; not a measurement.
{"formula": "Ti2Pd3", "space_group": "Cmcm", "property": "electric field gradients and quadrupole couplings", "method": {"name": "r²SCAN", "program": "dft", "known_error": "In our tests on 74 crystals, 83 quadrupole couplings of various elements lay typically 10% from the measured ones, and within 25% four times in five, though small ones can be far off."}, "notes": ["The gradients are for atoms at rest. Vzz is the tensor's principal value of largest size. A coupling is the size of eQVzz/h, for the isotope's tabulated quadrupole moment Q (Stone, IAEA, INDC(NDS)-0833, 2021). A site's number counts its element's sites in the structure's order."], "caution": "Some of these results are doubtful; see the notes after them.", "values": {"sites": {"Ti": {"Vzz_1e21_V_per_m2": 1.02, "asymmetry": 0.27, "Vzz_axis": "at 29° to its shortest bond (to Pd)", "isotope": "49Ti", "quadrupole_coupling_size_MHz": 6.07, "highest_NQR_line_MHz": 1.29}, "Pd1": {"Vzz_1e21_V_per_m2": null}, "Pd2": {"Vzz_1e21_V_per_m2": null}}}, "structure": {"cell": {"a": 14.292, "b": 4.689, "c": 4.599}, "sites": [["Ti", "8g", 0.108, 0.2304, 0.25], ["Pd", "4c", 0, 0.704, 0.25], ["Pd", "8g", 0.1946, 0.7192, 0.25]], "relaxed_in": "r²SCAN", "starting_structure": "a measured one from the Crystallography Open Database"}, "ground_state": {"method": "r²SCAN", "program": "dft", "energy_above_hull_meV_per_atom": 0, "magnetic_order": "none"}, "notes_on_the_results": {"notes": ["In 10²¹ V/m², Vzz comes out as −3.7 (asymmetry 0.48) at Pd1 and −6.63 (asymmetry 0.07) at Pd2. That isn't given as a value, since it's what is left of large parts that cancel, on which our codes have disagreed."]}, "run_times": {"this_property": ["r²SCAN single point with electric field gradients, 2 runs (10 atoms): 8 s (1,200 k-points) and 11 s (2,496 k-points) on 16 vCPUs (AMD EPYC)."]}}